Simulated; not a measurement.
{"formula": "Zr3N4", "space_group": "I-43d", "property": "Raman spectrum", "method": {"name": "harmonic modes at Γ, from force constants, Born charges and Raman tensors by perturbation theory in r²SCAN, with Placzek's formula for a powder's areas at 532 nm and 300 K, off resonance", "program": "The DFT code, with our own scripts for the modes, their symmetries and their areas", "known_error": "In our tests on 40 insulators, half of 110 measured Raman lines were met within 1.4%, and nine in ten within 7%; the line of largest area was the one that is measured strongest in 8 of 10 crystals (whose spectra we took from memory), and no efficiency was set against a measured one."}, "notes": ["Strongest means of largest area. Widths aren't calculated, and a narrow line may stand taller.", "Only a few kinds of bond are examined in naming a mode's motion, so it may also stretch others.", "Polar modes are given at their transverse frequencies, with only the Raman area that is scattered within about 15 cm⁻¹ of those. Their longitudinal and oblique waves scatter at other frequencies, and are left out of the lines, the total and the shares.", "The remaining notes are on the crystal's structure and ground state.", "The measured crystal that matches it was made under high pressure, and may be only metastable at normal pressure.", "A real form can lie above another if it is made at high pressure or temperature. DFT can also misrank two forms, as r²SCAN puts rutile above anatase, and hcp Co above bcc."], "caution": "Some of these results are doubtful; see the notes after them.", "structure": {"cell": {"a": 6.776}, "sites": [["Zr", "12a", 0.375, 0, 0.25], ["N", "16c", 0.0647, 0.0647, 0.0647]], "relaxed_in": "r²SCAN", "starting_structure": "a measured one from the Crystallography Open Database"}, "values": {"lines_allowed_by_symmetry": 9, "strongest_line_cm-1": 292, "strongest_line_percent_of_area": 58, "strongest_line_efficiency_1e-9_per_cm_per_sr": 4300, "total_efficiency_1e-9_per_cm_per_sr": 7400, "lines": [{"frequency_cm-1": 127, "symmetry": "T2", "area_percent_of_strongest": 11, "kinetic_energy_and_motion": "Zr 98%"}, {"frequency_cm-1": 144, "symmetry": "E", "area_percent_of_strongest": 18, "kinetic_energy_and_motion": "Zr 99%"}, {"frequency_cm-1": 257, "symmetry": "T2", "area_percent_of_strongest": 6, "kinetic_energy_and_motion": "N 50%, Zr 50%"}, {"frequency_cm-1": 292, "symmetry": "A1", "area_percent_of_strongest": 100, "kinetic_energy_and_motion": "N 100%; stretches Zr–N"}, {"frequency_cm-1": 344, "symmetry": "T2", "area_percent_of_strongest": 26, "kinetic_energy_and_motion": "Zr 53%, N 47%"}, {"frequency_cm-1": 394, "symmetry": "T2", "area_percent_of_strongest": 6, "kinetic_energy_and_motion": "N 92%; stretches Zr–N"}, {"frequency_cm-1": 494, "symmetry": "T2", "area_percent_of_strongest": "<1", "kinetic_energy_and_motion": "N 93%"}, {"frequency_cm-1": 591, "symmetry": "E", "area_percent_of_strongest": "<1", "kinetic_energy_and_motion": "N 99%; stretches Zr–N"}, {"frequency_cm-1": 676, "symmetry": "E", "area_percent_of_strongest": 2, "kinetic_energy_and_motion": "N 100%; stretches Zr–N"}], "optical_modes_by_where_symmetry_allows_them": {"Raman": "A1 + 3E", "Raman and infrared": "5T2", "neither Raman nor infrared": "2A2 + 5T1"}, "mean_electronic_permittivity": 11.24}, "ground_state": {"method": "r²SCAN", "program": "dft", "energy_above_hull_meV_per_atom": 61, "magnetic_order": "none"}, "notes_on_the_results": {"notes": ["In the vibration at 292 cm⁻¹, with the largest move of an atom taken as 0.1 Å, the first-order changes of length include −0.06 to +0.07 Å for Zr–N (2.22 to 2.49 Å long, and changing most at 2.49).", "With a least direct gap of only 1.01 eV in r²SCAN, the Raman strengths are rough, and in our test a gap of 1.2 eV gave ZnO the wrong strongest line. They grow fast as a gap narrows, so any error in the gap shows in them, and a laser of 2.33 eV that is near the real gap, or above it, gives other strengths, by resonance.", "A separate calculation of its harmonic spectrum, by frozen waves, found no imaginary mode at its own wavevectors.", "The remaining notes are on the crystal's structure and ground state.", "The crystal lies 61 meV per atom above another structure of this formula, one from the Materials Project in space group Pnma.", "At its size, the gap in r²SCAN is typically 20 to 40% too narrow, by our tests, and can be under half the real one."]}, "run_times": {"this_property": ["r²SCAN DFPT Γ-point phonons, permittivity and Born charges with their ground state (14 atoms, 6×6×6 k-mesh, further k-points of its own for the field's response): 42 s on 16 vCPUs (AMD EPYC).", "r²SCAN DFPT Raman tensors and χ⁽²⁾ with their ground state (14 atoms, 4×4×4 k-mesh, 7×7×7 k-mesh for the density and further k-points of its own for the field's response): 1.8 min on 16 vCPUs (AMD EPYC).", "Together these used 39 vCPU-minutes."]}}